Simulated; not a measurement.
{"formula": "Li2YAsO", "space_group": "P4/mmm", "property": "band gap", "method": {"name": "HSE06, without phonons or spin–orbit coupling, but for the values that name the coupling", "program": "dft", "known_error": "In our tests on 27 semiconductors to which it gave under 1 eV, HSE06 missed the measured gap by 0.2 eV on average."}, "notes": ["The change that spin–orbit coupling makes to the gap is from HSE06 made self-consistent with it.", "In our tests on 16 gaps under 4 eV, HSE06 with the coupling was 0.2 eV narrower than measured on average, and it can be 1 eV narrower in an ionic crystal."], "values": {"band_gap_eV": 0.47, "gap_type": "direct", "valence_top_at": "Z", "conduction_bottom_at": "Z", "least_direct_gap_eV": 0.47, "band_gap_with_spin_orbit_eV": 0.34, "least_direct_gap_with_spin_orbit_eV": 0.34}, "structure": {"cell": {"a": 4.092, "c": 4.559}, "sites": [["Li", "2e", 0, 0.5, 0.5], ["Y", "1a", 0, 0, 0], ["As", "1c", 0.5, 0.5, 0], ["O", "1b", 0, 0, 0.5]], "relaxed_in": "r²SCAN", "starting_structure": "a calculated one from the Alexandria database"}, "ground_state": {"method": "r²SCAN", "program": "dft", "energy_above_hull_meV_per_atom": 36, "band_gap_eV": 0.27, "magnetic_order": "none"}, "run_times": {"this_property": ["HSE06 single point with band energies, 4 runs (5 atoms, 216 k-points): from 8 s (bands at 4 k-points) to 14 s (bands at 5 k-points) on 16 vCPUs (Intel Xeon), summing to 44 s.", "r²SCAN+SOC single point with band energies (5 atoms, 150 k-points, with a search for the band edges over many further k-points): 6 s on 16 vCPUs (Intel Xeon).", "HSE06+SOC single point with band energies, 4 runs (5 atoms, 216 k-points): from 54 s (bands at 1 k-point) to 98 s (bands at 5 k-points) on 16 vCPUs, summing to 4.6 min.", "Together these used 87 vCPU-minutes."]}}